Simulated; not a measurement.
{"formula": "BaSb2Te4", "space_group": "Fdd2", "property": "refractive index and optical absorption", "method": {"name": "r²SCAN+rVV10 by independent particles, moved to HSE06's gap, without excitons, local fields, phonons or spin–orbit coupling", "program": "dft", "known_error": "In our tests on 54 crystals with direct gaps over 1.2 eV, it missed the refractive index measured below the gap by 3% on average, while Abbe numbers were about a quarter too high, and absorption near the edge was often only half the measured."}, "notes": ["Local fields, which are strong in a molecule or a molecular ion, would lower the index most along its bonds, and can halve the birefringence. If p, d or f levels of Sb and Te form a band edge, spin–orbit coupling mixes them, which can brighten a weak or forbidden transition, though not one that parity forbids, and can shrink the spread between polarisations.", "The onsets share the error of HSE06's gap. In our tests on 150 semiconductors to which it gave 1 to 4 eV, HSE06 missed the measured gap by 0.3 eV on average, and was up to about 1 eV too narrow in ionic ones.", "Coordinates of k are in the reciprocal axes of the conventional cell.", "The remaining notes are on the crystal's structure and ground state.", "Without spin–orbit coupling, a narrow gap in r²SCAN+rVV10 of a compound of Sb, Te, Hg or Tl can be too wide as well as too narrow.", "With spin–orbit coupling a gap in r²SCAN+rVV10 is usually too narrow, so it needn't be nearer the real one than the gap without."], "caution": "Some of these results are doubtful; see the notes after them.", "values": {"refractive_index_at_long_wavelengths": 3.58, "electronic_permittivity": 12.8, "refractive_index_at_589_nm": 4.67, "refractive_index_at_589_nm_by_polarisation": {"along a": 5.09, "along b": 4.32, "along c": 4.58}, "birefringence_at_long_wavelengths": 0.572, "birefringence_at_589_nm": 0.772, "abbe_number": null, "onset_of_direct_absorption_at_1_per_μm_eV": 1.62, "onset_above_band_gap_eV": 0.22, "onset_of_direct_absorption_at_10_per_μm_eV": 1.85, "direct_absorption_at_589_nm_per_μm": 20, "efficiency_of_an_ideal_solar_cell_0.5_μm_thick_by_direct_absorption_percent": 25.4}, "structure": {"cell": {"a": 15.112, "b": 13.908, "c": 9.704}, "sites": [["Ba", "8a", 0, 0, 0], ["Sb", "16b", 0.088, 0.1237, 0.5917], ["Te", "16b", 0.0489, 0.1354, 0.3038], ["Te", "16b", 0.0998, 0.426, 0.169]], "relaxed_in": "r²SCAN+rVV10", "starting_structure": "a calculated one from the Alexandria database"}, "ground_state": {"method": "r²SCAN+rVV10", "program": "dft", "energy_above_hull_meV_per_atom": 93, "magnetic_order": "none"}, "notes_on_the_results": {"notes": ["Every transition is moved up by 0.34 eV, which makes the least direct gap 1.58 eV, as in HSE06. The band gap in HSE06 is 1.41 eV, and without phonons nothing is absorbed between the two.", "The transition across r²SCAN+rVV10's least direct gap, at a point near k = (0.31, 0.19, 0.02), is weak: its Kane energy 2|p|²/m is 0.16 eV, as a mean over polarisations (0.00 along a, 0.29 along b and 0.19 along c). The first transition at that point whose mean Kane energy is 1 eV or more lies 0.87 eV higher.", "Some polarisation reaches 1 per μm at 1.59 eV, and at 1.72 eV all of them do, a spread of 0.13 eV. By axis, it is first reached at 1.68 eV along a, 1.59 eV along b and 1.72 eV along c.", "Up to 9 eV, the mean ε₂, smoothed by 0.1 eV, has a peak of 21 at 2.6 eV.", "Light of 589 nm lies above the direct gap, so the index there is the real part of a complex one, which we haven't tested and which can change fast with the wavelength. The mean index doesn't rise from 656 nm to 486, where it is 4.93 and 4.82, so it has no Abbe number.", "Sunlight (AM1.5G) offers 32.6 mA/cm² above the band gap of 1.41 eV, of which a film 500 nm thick on a mirror, with no reflection at its front, absorbs 25.0 by direct transitions. With only the radiative loss of a perfect absorber with that gap, a film's efficiency would be 25.4%.", "Spin–orbit coupling, which is left out, narrows the least direct gap by 0.25 eV, and may move the onsets by as much."]}, "run_times": {"this_property": ["HSE06 single point with band energies (14 atoms, 32 k-points, bands at 3 k-points): 28 s on 32 vCPUs (AMD EPYC).", "r²SCAN+rVV10 single point with independent-particle optics (14 atoms, 32 k-points, 201 bands, k·p interpolation between the k-points): 57 s on 4 vCPUs (AMD EPYC).", "r²SCAN+rVV10 single point with independent-particle optics (14 atoms, 32 k-points, 1 k-point for the optics, 34 empty bands): 52 s on 4 vCPUs (AMD EPYC).", "Together these used 22 vCPU-minutes."]}}